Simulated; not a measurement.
{"formula": "AgIr(SO4)2", "space_group": "C2/m", "property": "point defect", "of": {"defect": "Li on Ag's site"}, "method": {"name": "r²SCAN supercell at one k-point, searched from several starting structures in PBEsol, corrected for its size, and set against HSE06's band edges", "program": "VASP 6.6.1, with our DFT code for the band edges and the permittivity, and pydefect 0.10.1 for the correction"}, "notes": ["Charges from +2 to −2 were calculated, in a supercell of 96 atoms whose images lie 10.5 Å apart. There, at one mean-value k-point, away from Γ, VASP relaxed 17 defect structures with PBEsol, and then, with r²SCAN, the best at each charge that the defect held. A relaxation stops, often at its first step in the second functional, once it is predicted to gain under 4 meV more in the first or 8 meV in the second, and that gain is counted. One that runs out of steps may have up to 50 meV left. The size correction (after Kumagai and Oba) uses a static permittivity of 5.0 to 9.9 by axis.", "An electron that might trap itself beside it wasn't sought. Only the nearest neighbours are listed, so longer bonds may be left out.", "The remaining notes are on the crystal's structure and ground state.", "r²SCAN puts Cu's and Ag's filled d levels too high, so such a compound's gap is typically 0.8 to 1.5 eV too narrow, and can close."], "caution": "Some of these results are doubtful; see the notes after them.", "structure": {"cell": {"a": 7.971, "b": 5.164, "c": 7.334, "beta": 93.21}, "sites": [["Ag", "2a", 0, 0, 0], ["Ir", "2c", 0, 0, 0.5], ["S", "4i", 0.3666, 0, 0.7143], ["O", "4i", 0.2544, 0, 0.5464], ["O", "4i", 0.2884, 0, 0.8865], ["O", "8j", 0.0209, 0.2643, 0.2932]], "relaxed_in": "r²SCAN", "starting_structure": "a calculated one, made by putting other elements into a structure from the Materials Project or the Crystallography Open Database and relaxing it with the learned potential PET-OMat"}, "values": {"stable_charges": null, "transition_levels": null, "formation_energy_with_fermi_level_at_valence_band_top_eV": null, "formation_energy_with_fermi_level_in_mid_gap_eV": null}, "ground_state": {"method": "r²SCAN", "program": "our DFT code", "energy_above_hull_meV_per_atom": 0, "magnetic_order": "none"}, "notes_on_the_results": {"notes": ["The band edges are HSE06's, by our DFT code, 3.6 eV apart. Aligned by the mean electrostatic potential, HSE06's valence-band top lies 0.92 eV below r²SCAN's, and its conduction-band bottom 0.59 eV above r²SCAN's, whose gap is 2.11 eV with the supercell's settings. These values leave out spin–orbit coupling, which hardly changes the ground state's gap. Unless it is said below, a deep level stays put while those edges move, so its depth changes by that edge's shift.", "The defect's levels aren't settled, since at a charge of +2 a run didn't finish or didn't settle.", "The study goes on without counting those runs of the defect, so none of the numbers below is settled. That leaves no calculated state at a charge of +2, though one there may be stable. It may lie far lower, so any formation energy below may be far too high, and any charge beyond those that were calculated is a guess. As the Fermi level rises through the gap, the defect's charge goes from +1 to 0. (+1/0) lies 0.43 eV above the valence-band top and 3.20 eV below the conduction-band bottom: its hole traps itself on a single Ir (one with 6 O neighbours). That comes from the closed shell's own orbital, counted from the band edge, which avoids the self-interaction that spreads such a carrier. This level moves with that edge, so HSE06's shift is no part of its depth. This study doesn't try the perfect crystal, which may trap a hole as deeply by itself.", "At a charge of 0, it has 4 O at 1.97 to 2.37 Å, where Ag had 6 O at 2.49 to 2.54 Å (of which 3 O are now 2.89 to 3.12 Å away), and lies 0.8 Å off the site. At a charge of +1 the defect has the trapped hole. 65% of its orbital is on one Ir. The Ir's 6 bonds to O, of 2.04 to 2.07 Å, shorten by between 0.01 and 0.08 Å. Farther out, one Li at 3.89 Å moves most, by 0.80 Å.", "Formation energy, not settled: 0.47 eV with the Fermi level in mid-gap (0.04 eV at the valence-band top and 0.47 eV at the conduction-band bottom), under the conditions of growth that favour the defect most, with chemical potentials, counted from the elements at 0 K, of −4.31 eV for Li and −0.58 eV for Ag, in equilibrium with solid IrO₂ from the Materials Project, solid Ir₂S₃ from the Materials Project, solid Ir₂(SO₄)₃ (structure by analogy) and solid Li₂S₂O₇ from the Materials Project.", "At a charge of +1 the defect can capture an electron from the conduction-band bottom, which frees 3.20 eV. Its luminescence isn't settled, since its levels aren't, so these numbers are only for information. The atoms then move, by 3.2 amu^½ Å in mass-weighted distance, and give 0.57 eV to phonons, so the emission peaks at 2.63 eV. Of that relaxation, 0.22 eV is the correction for the cell's size, mostly for the ions' polarisation beyond it. The motion and its forces are only those within the cell. By the forces that set off that motion, the phonons' mean energy is 105 meV, and so the Huang–Rhys factor is 5.4. That makes the band 0.58 eV wide at half its height in the cold, and 0.59 eV at 300 K. The two states' parabolas cross 3.1 eV up, which is the classical barrier to capture without light. Any error in HSE06's gap passes into these energies.", "At a charge of +2 at least one starting structure didn't settle, or rearranged the whole cell, and is left out."], "on_the_method": {"known_error": "This sort of defect wasn't checked systematically, but donors' levels deeper than 0.1 eV were 0.4 eV from measured ones on average, and anion vacancies' 0.6 eV; formation energies were 0.5 eV off for Schottky and Frenkel pairs, nearly all in halides, and a like calculation of neutral oxygen vacancies was 0.8 eV off."}}, "run_times": {"this_property": ["Our DFT code, r²SCAN single point (12 atoms, 64 k-points): 7 s on 4 vCPUs (Intel Xeon 6975P-C).", "Our DFT code, HSE06 single point with band energies (12 atoms, 64 k-points, bands at 3 k-points): 55 s on 16 vCPUs (Intel Xeon).", "Our DFT code, r²SCAN single point with band energies (12 atoms, 147 k-points, bands at 4 k-points): 7 s on 4 vCPUs (AMD EPYC 9R45).", "Our DFT code, r²SCAN DFPT Γ-point phonons, permittivity and Born charges with their ground state (12 atoms, 96 k-points, further k-points of its own for the field's response): 40 s on 16 vCPUs (AMD EPYC).", "pydefect, finite-size charge corrections, 23 runs: 2 to 5 s each on 4 vCPUs, summing to 69 s.", "Its runs, timed or not, include those on the perfect crystal, and any on an element, but not those behind its hull of competing phases."]}}